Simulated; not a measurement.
{"material": "amorphous B₇₅N₁₆C₉ at 2.434 g/cm³", "family": "covalent amorphous films", "design": {"base": "B", "second": "N", "second_percent": 16, "third": "C", "third_percent": 9, "fourth": null, "fourth_percent": 0, "packing": 85}, "nominal_atomic_percent": {"B": 75.0, "C": 9.0, "N": 16.0}, "method": "One cell of this glass, which learned potentials quenched from the melt and DFT then relaxed. One cell's values scatter about the glass's. Springs hindered gas molecules from forming while it was hot, and where there is Si they also hinder any O from bonding to C or H. The density is an input. So fast a quench leaves far more dangling bonds than a real film has, and the composition may really crystallise or unmix. VASP then calculated the cells in r²SCAN+rVV10 at one k-point, without spin. A cell counts as relaxed if no force is over 0.15 eV/Å. A learned potential proposes how the ions follow a strain or a field, and directions in which it slides are pinned. That can leave one cell's modulus a fifth too high. The moduli are Voigt's averages, an upper bound. Neighbours are counted within 0.4 Å of the sum of their covalent radii but not across four-membered rings, and their means are over the atoms other than hydrogen. The mean bond length averages each kind of bond's median, and leaves out bonds to hydrogen. The formation energy is from the elements' crystals and molecules, whose runs had their own cutoff and k-meshes, with no correction. The electrons' responses are plain r²SCAN's. The spectrum is of independent electrons on a finer mesh, with the empty bands raised by HSE06's shift. The index is at 633 nm, from ε∞ in a finite field, with that spectrum's dispersion. A defect's absorption can pull a cell's index below √ε∞.", "check_against_measurements": {"summary": "Against measurements on deposited films, at their measured densities, this method's mean error, and its root-mean-square error in a change, were: Young's modulus 15% high and 31% (9 cases, and 4 with no value); index 31% high and 76% (10 cases, and 7 with no value); dielectric constant κ 4% low and 23% (13 cases, and 1 with no value). Over amorphous materials of all sorts, they were 1% high and 2% for 50 bond lengths, and 1% high and 13% for 53 coordination numbers. The index did no better than predicting no change. No formation energy or thermal conductivity was compared.", "properties": {"Young's modulus": {"bar": "missed, with an error in a change of 31%, against a bar of 22% and 143% for predicting no change", "least_change_taken_as_resolved": "37%"}, "dielectric constant κ": {"bar": "missed, with an error in a change of 23%, against a bar of 15% and 40% for predicting no change", "least_change_taken_as_resolved": "27%"}, "mean bond length": {"bar": "missed, with an error in a change of 2.7% among films, against a bar of 2% and 22% for predicting no change", "least_change_taken_as_resolved": "4%"}, "mean coordination number": {"bar": "missed, with an error in a change of 13% (15% among films), against a bar of 10% and 69% for predicting no change", "least_change_taken_as_resolved": "17%"}}, "failed": {"refractive index": "an error in a change of 76%, against a bar of 3.5% and 18% for predicting no change"}}, "atoms_in_the_cell": {"B": 76, "C": 9, "N": 16}, "density_g_per_cm3": 2.434, "youngs_modulus_gpa": 329.872, "mean_coordination": 4.673, "mean_bond_length_angstrom": 1.699, "formation_energy_ev_per_atom": -0.086, "pressure_gpa": -1.879, "static_dielectric_constant": 12.126, "refractive_index": 2.988, "bulk_modulus_gpa": 191.278, "shear_modulus_gpa": 136.022, "electronic_dielectric_constant": 9.307, "hse06_gap_between_levels_at_gamma_ev": 1.412, "failures": [], "structure_from_the_learned_potential": {"cubic_cell_side_angstrom": 9.233, "positions_angstrom": {"B": [[9.117, 3.387, 3.446], [1.904, 4.044, 6.863], [5.112, 0.815, 5.7], [3.242, 3.87, 4.356], [3.401, 6.623, 5.365], [2.29, 4.963, 0.05], [8.824, 2.96, 6.305], [7.612, 7.183, 4.933], [4.787, 4.901, 7.306], [0.329, 6.321, 0.6], [2.079, 5.878, 6.371], [3.757, 1.509, 6.313], [6.258, 3.341, 5.228], [8.408, 6.38, 7.397], [4.249, 0.215, 0.459], [4.699, 3.993, 5.682], [6.26, 1.094, 6.972], [2.442, 0.682, 4.141], [8.447, 8.768, 5.861], [2.194, 7.271, 1.801], [2.172, 6.923, 3.509], [6.616, 8.283, 4.02], [4.989, 8.592, 4.812], [7.501, 9.145, 7.31], [3.39, 8.51, 1.518], [0.842, 7.07, 6.795], [0.399, 3.635, 8.715], [7.365, 4.958, 7.341], [6.173, 4.042, 0.51], [5.499, 8.538, 6.611], [1.443, 0.535, 6.414], [0.644, 9.098, 9.153], [3.668, 7.342, 2.678], [0.155, 7.337, 8.483], [8.188, 9.18, 8.963], [5.956, 7.202, 5.483], [5.19, 8.013, 9.05], [0.809, 7.838, 2.738], [7.306, 7.595, 6.568], [5.829, 1.016, 0.014], [8.878, 5.757, 2.998], [1.611, 7.598, 0.322], [3.677, 3.512, 7.17], [1.479, 8.375, 4.384], [4.597, 5.959, 2.717], [5.869, 5.796, 0.197], [7.343, 7.424, 1.597], [4.245, 5.301, 4.466], [3.142, 1.266, 8.813], [8.387, 4.749, 5.11], [8.178, 2.25, 1.183], [0.982, 4.028, 1.425], [1.622, 8.163, 7.994], [5.101, 4.966, 1.533], [7.944, 1.339, 6.262], [7.544, 7.62, 8.315], [3.67, 4.0, 1.969], [1.541, 9.012, 1.519], [1.464, 1.398, 0.371], [6.76, 2.732, 2.706], [7.696, 0.565, 4.667], [3.301, 8.108, 4.29], [1.701, 0.623, 8.041], [8.735, 1.05, 3.493], [6.628, 0.386, 2.012], [1.643, 4.198, 5.144], [3.907, 6.476, 7.035], [2.691, 2.981, 5.735], [3.236, 8.73, 8.288], [5.587, 4.781, 3.217], [2.44, 5.539, 4.471], [5.985, 0.753, 4.203], [2.949, 0.985, 1.401], [3.029, 5.113, 7.79], [0.866, 0.238, 3.188], [3.077, 1.722, 2.899]], "C": [[6.129, 4.775, 8.281], [4.429, 7.871, 7.672], [0.766, 8.45, 5.825], [6.51, 1.721, 5.447], [7.322, 0.857, 0.665], [4.075, 2.07, 7.79], [4.9, 5.951, 5.811], [2.405, 1.404, 5.565], [6.508, 7.231, 0.248]], "N": [[3.42, 3.079, 3.114], [5.508, 1.768, 8.075], [6.048, 1.379, 2.854], [0.454, 2.627, 0.62], [0.226, 4.489, 2.626], [8.785, 6.8, 1.911], [0.197, 3.645, 4.893], [7.513, 4.127, 6.108], [6.753, 8.283, 2.552], [0.572, 3.47, 7.34], [2.493, 4.23, 1.228], [0.695, 4.921, 0.215], [8.403, 2.288, 2.825], [6.349, 3.752, 3.722], [8.338, 5.976, 4.358], [7.035, 3.243, 1.262]]}}, "structure_relaxed_by_dft": {"cubic_cell_side_angstrom": 9.233, "positions_angstrom": {"B": [[9.169, 3.376, 3.448], [1.939, 4.083, 6.871], [5.118, 0.872, 5.679], [3.243, 3.929, 4.345], [3.437, 6.658, 5.363], [2.216, 4.972, 9.214], [9.093, 2.747, 6.244], [7.685, 7.215, 4.898], [4.796, 4.898, 7.32], [9.188, 6.111, 0.481], [2.09, 5.908, 6.374], [3.768, 1.529, 6.36], [6.249, 3.404, 5.22], [8.415, 6.397, 7.424], [4.254, 0.234, 0.491], [4.65, 3.955, 5.661], [6.262, 1.128, 6.999], [2.508, 0.776, 4.204], [8.509, 8.769, 5.884], [2.177, 7.325, 1.844], [2.236, 6.976, 3.57], [6.597, 8.267, 3.983], [5.022, 8.61, 4.856], [7.461, 9.121, 7.27], [3.399, 8.58, 1.608], [0.894, 7.105, 6.846], [0.412, 3.486, 8.697], [7.333, 4.994, 7.277], [6.185, 4.02, 0.467], [5.558, 8.593, 6.629], [1.518, 0.571, 6.506], [0.622, 9.012, 9.208], [3.693, 7.362, 2.698], [0.148, 7.344, 8.484], [8.178, 9.194, 8.97], [5.991, 7.23, 5.452], [5.097, 8.08, 9.046], [1.087, 8.07, 2.933], [7.376, 7.563, 6.54], [5.836, 1.039, 0.065], [8.778, 5.678, 2.888], [1.357, 7.298, 0.45], [3.696, 3.533, 7.173], [1.593, 8.493, 4.499], [4.576, 5.978, 2.704], [5.777, 5.808, 0.149], [7.166, 7.288, 1.553], [4.27, 5.323, 4.469], [3.14, 1.258, 8.829], [8.37, 4.789, 5.107], [8.178, 2.224, 1.183], [0.975, 3.978, 1.383], [1.714, 7.989, 8.23], [5.079, 4.995, 1.494], [7.97, 1.306, 6.19], [7.471, 7.619, 8.299], [3.618, 4.004, 1.916], [1.557, 9.042, 1.586], [1.454, 1.299, 0.466], [6.785, 2.737, 2.695], [7.719, 0.432, 4.619], [3.366, 8.201, 4.269], [1.741, 0.468, 8.131], [8.765, 1.052, 3.51], [6.6, 0.363, 1.987], [1.651, 4.246, 5.15], [3.959, 6.513, 7.039], [2.748, 3.052, 5.737], [3.28, 8.758, 8.293], [5.581, 4.738, 3.119], [2.41, 5.608, 4.519], [6.033, 0.79, 4.187], [2.997, 1.041, 1.404], [3.02, 5.164, 7.77], [0.99, 0.386, 3.29], [3.073, 1.78, 2.909]], "C": [[6.126, 4.76, 8.275], [4.437, 7.94, 7.626], [0.834, 8.5, 5.893], [6.509, 1.767, 5.464], [7.333, 0.838, 0.658], [4.073, 2.092, 7.824], [4.915, 6.017, 5.792], [2.391, 1.483, 5.618], [6.389, 7.273, 0.166]], "N": [[3.384, 3.162, 3.093], [5.516, 1.784, 8.121], [6.059, 1.382, 2.834], [0.449, 2.532, 0.622], [0.312, 4.449, 2.619], [8.34, 6.397, 1.683], [0.203, 3.632, 4.922], [7.355, 4.321, 6.009], [6.69, 8.237, 2.508], [0.638, 3.36, 7.32], [2.478, 4.184, 1.112], [0.61, 4.82, 0.13], [8.405, 2.288, 2.851], [6.349, 3.76, 3.691], [8.393, 6.0, 4.298], [7.066, 3.244, 1.237]]}}, "run_times": ["melt and quenches on learned NEPs in LAMMPS, and an anneal on PET-MAD-S 1.6, 6 runs (99 to 101 atoms): 5,002 to 5,908 s each on 4 vCPUs (AMD EPYC).", "r²SCAN+rVV10 relaxation in VASP, 6 runs (99 to 101 atoms): 378 to 1,131 s each on 16 vCPUs (AMD EPYC, Intel Xeon).", "r²SCAN response to a field in VASP, 4 runs (99 to 101 atoms): 608 to 1,146 s each on 16 vCPUs (AMD EPYC).", "r²SCAN+rVV10 force constants in VASP, 4 runs (99 to 101 atoms): 319 to 870 s each on 16 vCPUs (AMD EPYC, Intel Xeon).", "r²SCAN+rVV10 elastic constants in VASP, 5 runs (99 to 101 atoms): 603 to 1,013 s each on 16 vCPUs (AMD EPYC).", "HSE06 levels in VASP, 4 runs (99 to 101 atoms): 46 to 69 s each on 16 vCPUs (AMD EPYC).", "r²SCAN optical spectrum in VASP, 4 runs (99 to 101 atoms): 143 to 463 s each on 16 vCPUs (AMD EPYC, Intel Xeon).", "a step, with no result: 3,221 s on 16 vCPUs (Intel Xeon).", "r²SCAN+rVV10 elastic constants in VASP, with no result: 415 s on 16 vCPUs (AMD EPYC)."]}